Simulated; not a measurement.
{"formula": "MgAg7Ga2Sn2", "space_group": "Cmmm", "property": "plasma frequency and Fermi velocity", "method": {"name": "r²SCAN", "program": "The DFT code and BoltzTraP2 26.3.1", "known_error": "In our tests on 28 metals, its plasma frequencies missed the measured ones by 13% in the median and were mostly too high, most of all in the magnets Fe and FeSn, at 1.7 and 2.6 times the measured."}, "notes": ["BoltzTraP2 interpolated the bands from 4974 irreducible k-points. The sums over the Fermi surface are at 300 K, without spin–orbit coupling. The plasma frequency is Drude's, unscreened. All electrons are taken to have one mean free path λ, which isn't calculated. Correlations that make electrons heavier are left out.", "The remaining notes are on the crystal's structure and ground state.", "r²SCAN puts grey tin, the reference for Sn, about 0.1 eV per atom too far below white tin, the metal (against the real difference in Mehl et al., arXiv:2010.07168). So a metal's formation energy can be about 0.1 eV too high for each Sn atom, as our fit to measured intermetallics also finds, with a wide scatter. That changes its energy above the hull only where elemental Sn is a competing phase."], "caution": "The crystal's structure or ground state is in some doubt; see the notes after the results.", "values": {"plasma_frequency_eV": 7.01, "rms_fermi_velocity_1e5_m_per_s": 10.6, "resistivity_times_mean_free_path_1e-16_ohm_m2": 11.0, "lowest_plasma_frequency_eV": 6.43, "highest_plasma_frequency_eV": 7.8, "resistivity_times_mean_free_path_along_best_axis_1e-16_ohm_m2": 9.26, "resistivity_times_mean_free_path_along_worst_axis_1e-16_ohm_m2": 12.6}, "structure": {"cell": {"a": 5.863, "b": 5.896, "c": 13.215}, "sites": [["Mg", "2a", 0, 0, 0], ["Ag", "2b", 0.5, 0, 0], ["Ag", "4h", 0.2603, 0, 0.5], ["Ag", "8m", 0.25, 0.25, 0.1553], ["Ga", "4l", 0, 0.5, 0.3175], ["Sn", "4k", 0, 0, 0.3182]], "relaxed_in": "r²SCAN", "starting_structure": "a calculated one from the Alexandria database"}, "ground_state": {"method": "r²SCAN", "program": "dft", "energy_above_hull_meV_per_atom": 82, "magnetic_order": "none"}, "notes_on_the_results": {"notes": ["The plasma frequency is 7.80 eV along a, 6.73 along b and 6.43 along c, with a root mean square of 7.01. On their own k-mesh, these sums have 0.32 states per eV and atom at the Fermi level.", "The resistivity times λ is 9.26 × 10⁻¹⁶ Ω m² along a, 11.8 along b and 12.6 along c, with a harmonic mean of 11.0.", "The remaining notes are on the crystal's structure and ground state.", "The crystal's relaxation moved far from the starting structure.", "The crystal's relaxation began in space group C2/m with 12 atoms in the primitive cell, and ended within 0.03 Å of the higher symmetry of space group Cmmm."]}, "run_times": {"this_property": ["r²SCAN single point with band energies, 15 runs (12 atoms, 196 k-points): from 15 s (bands at 95 k-points) to 68 s (bands at 829 k-points) on 16 vCPUs (Intel Xeon), summing to 11 min.", "BoltzTraP2, band interpolation and Boltzmann transport, 4 runs (12 atoms, 7 bands): from 13 s (95 irreducible k-points) to 24 s (1,783 irreducible k-points) on 4 vCPUs (AMD EPYC), summing to 67 s.", "BoltzTraP2, band interpolation and Boltzmann transport (12 atoms, 7 bands, 4,974 irreducible k-points): 60 s on 32 vCPUs (AMD EPYC).", "Together these used 3.5 vCPU-hours."]}}